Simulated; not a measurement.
{"formula": "Ho5ErN6", "space_group": "C2/m", "property": "refractive index and optical absorption", "method": {"name": "r²SCAN by independent particles, moved to HSE06's gap, without excitons, local fields, phonons or spin–orbit coupling", "program": "our DFT code", "known_error": "We have no test with 4f electrons held in the core, and in our tests on 54 other crystals with direct gaps over 1.2 eV, it missed the refractive index measured below the gap by 3% on average."}, "notes": ["The 4f electrons of Ho and Er are held in the core, so every transition from or to them is missing, and the real crystal can absorb light below these onsets.", "The onsets share the error of HSE06's gap. In our tests on six semiconductors with 4f electrons in the core, HSE06's gap was narrower than the measured one, mostly an edge of absorption, by 0.35 eV on average and by up to 0.6.", "Coordinates of k are in the reciprocal axes of the conventional cell.", "The remaining notes are on the crystal's structure and ground state.", "Ho and Er are calculated as trivalent, with their 4f electrons held in the core, so those moments and levels are left out. Their PAW files are pslibrary's, regenerated with an added f projector that was set by agreement with VASP."], "caution": "The crystal's structure or ground state is in some doubt; see the notes after the results.", "values": {"refractive_index_at_long_wavelengths": 3.02, "electronic_permittivity": 9.12, "refractive_index_at_589_nm": 2.97, "birefringence_at_long_wavelengths": 0.0, "birefringence_at_589_nm": 0.008, "abbe_number": null, "onset_of_direct_absorption_at_1_per_μm_eV": 1.38, "onset_above_band_gap_eV": 0.47, "onset_of_direct_absorption_at_10_per_μm_eV": 1.45, "direct_absorption_at_589_nm_per_μm": 21, "efficiency_of_an_ideal_solar_cell_0.5_μm_thick_by_direct_absorption_percent": 18.8}, "structure": {"cell": {"a": 5.935, "b": 10.28, "c": 5.935, "beta": 109.47}, "sites": [["Ho", "2a", 0, 0, 0], ["Ho", "4g", 0, 0.3335, 0], ["Ho", "4h", 0, 0.1667, 0.5], ["Er", "2d", 0, 0.5, 0.5], ["N", "4i", 0.2507, 0, 0.7495], ["N", "8j", 0.2494, 0.3338, 0.7495]], "relaxed_in": "r²SCAN", "starting_structure": "a calculated one from the Alexandria database"}, "ground_state": {"method": "r²SCAN", "program": "our DFT code", "energy_above_hull_meV_per_atom": 2, "magnetic_order_without_4f_moments": "none"}, "notes_on_the_results": {"notes": ["Every transition is moved up by 0.55 eV, which makes the least direct gap 1.38 eV, as in HSE06. The band gap in HSE06 is 0.90 eV, and without phonons nothing is absorbed between the two.", "The transition across r²SCAN's least direct gap, at the zone-boundary point k = (0.5, 0.5, −0.5), is allowed: its Kane energy 2|p|²/m is 3.60 eV, as a mean over polarisations. That is summed over the 2 transitions within about 0.03 eV of the lowest.", "Up to 8 eV, the mean ε₂, smoothed by 0.1 eV, has a peak of 6.0 at 1.8 eV.", "Light of 589 nm lies above the direct gap, so the index there is the real part of a complex one, which we haven't tested and which can change fast with the wavelength. The mean index doesn't rise from 656 nm to 486, where it is 3.13 and 2.77, so it has no Abbe number.", "Sunlight (AM1.5G) offers 52.1 mA/cm² above the band gap of 0.90 eV, of which a film 500 nm thick on a mirror, with no reflection at its front, absorbs 33.8 by direct transitions. With only the radiative loss of a perfect absorber with that gap, a film's efficiency would be 18.8%. With so indirect a gap a real film also absorbs with a phonon's help, as silicon does, and could be far more efficient.", "The remaining notes are on the crystal's structure and ground state.", "In r²SCAN, a gap as narrow as this crystal's is often half the real one, or less."]}, "run_times": {"this_property": ["Our DFT code, HSE06 single point with band energies (12 atoms, 100 k-points, bands at 4 k-points): 7.0 min on 16 vCPUs (Intel Xeon).", "Our DFT code, r²SCAN single point with independent-particle optics (12 atoms, 192 k-points, 115 bands, k·p interpolation between the k-points): 3.4 min on 4 vCPUs (Intel Xeon).", "Our DFT code, r²SCAN single point with independent-particle optics (12 atoms, 192 k-points, 1 k-point for the optics, 47 empty bands): 38 s on 4 vCPUs (Intel Xeon).", "Together these used 2.1 vCPU-hours."]}}